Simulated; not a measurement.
{"material": "amorphous Zr₅₂La₄₈ oxide", "family": "amorphous high-κ oxides", "design": {"base": "La", "second": "Zr", "second_percent": 52, "third": null, "third_percent": 0, "fourth": null, "fourth_percent": 0, "nitrogen": 0}, "nominal_atomic_percent": {"La": 17.39, "O": 63.77, "Zr": 18.84}, "method": "One cell of this glass, which learned potentials quenched from the melt and DFT then relaxed. One cell's values scatter about the glass's. Springs kept the hot anions from pairing. So fast a quench leaves more disorder than a real glass has, and the composition may really crystallise or unmix. VASP then calculated the cells in r²SCAN+rVV10 at one k-point, without spin. A cell counts as relaxed if no force is over 0.15 eV/Å. A learned potential proposes how the ions follow a strain or a field, and directions in which it slides are pinned. That can leave one cell's modulus a fifth too high. The moduli are Voigt's averages, an upper bound. Neighbours are counted within 1.32 times the cation's usual distance to its three nearest anions, and their means are over the cations. The mean bond length averages each kind of bond's median. The formation energy is from the elements' crystals and molecules, whose runs had their own cutoff and k-meshes, with no correction. The electrons' responses are plain r²SCAN's. The spectrum is of independent electrons on a finer mesh, with the empty bands raised by HSE06's shift. Tauc's line is fitted where α is 30,000 to 200,000 per cm, and no gap is given where it ends well below the cells' lowest transitions. The index is at 633 nm, from ε∞ in a finite field, with that spectrum's dispersion.", "check_against_measurements": {"summary": "Against measurements on dense films and bulk glasses of oxides and oxynitrides, this method's mean error, and its root-mean-square error in a change, were: density 1% low and 5% (45 cases); Young's modulus 18% low and 21% (29 cases); index 1% high and 3% (34 cases); dielectric constant κ 3% low and 37% (76 cases); Tauc gap 13% low and 23% (31 cases, and 1 with no value). Over amorphous materials of all sorts, they were 1% high and 2% for 50 bond lengths, and 1% high and 13% for 53 coordination numbers. No formation energy or thermal conductivity was compared.", "properties": {"density": {"bar": "met", "least_change_taken_as_resolved": "12%"}, "Young's modulus": {"bar": "missed, with an error in a change of 21% (23% among films), against a bar of 11% and 64% for predicting no change", "least_change_taken_as_resolved": "26%"}, "refractive index": {"bar": "missed, with an error in a change of 4.1% among films, against a bar of 3.5% and 19% for predicting no change", "least_change_taken_as_resolved": "7%"}, "dielectric constant κ": {"bar": "missed, with an error in a change of 37% (45% among films), against a bar of 15% and 90% for predicting no change", "least_change_taken_as_resolved": "57%"}, "Tauc gap": {"bar": "missed, with an error in a change of 23%, against a bar of 9% and 39% for predicting no change", "least_change_taken_as_resolved": "26%"}, "mean bond length": {"bar": "missed, with an error in a change of 2.7% among films, against a bar of 2% and 22% for predicting no change", "least_change_taken_as_resolved": "4%"}, "mean coordination number": {"bar": "missed, with an error in a change of 13% (15% among films), against a bar of 10% and 69% for predicting no change", "least_change_taken_as_resolved": "17%"}}}, "known_limit": "In the comparison with measurements, five of nine films with much La or Zr had a calculated κ of 1.6 to 1.8 times the measured one, though two of LaLuO₃ had a third too little. So a rise in κ that comes from adding either may not be real.", "atoms_in_the_cell": {"La": 18, "O": 65, "Zr": 19}, "density_g_per_cm3": 5.898, "youngs_modulus_gpa": 100.912, "mean_coordination": 6.486, "mean_bond_length_angstrom": 2.309, "formation_energy_ev_per_atom": -3.736, "bulk_modulus_gpa": 114.988, "shear_modulus_gpa": 37.272, "failures": [], "structure_from_the_learned_potential": {"cubic_cell_side_angstrom": 11.439, "positions_angstrom": {"La": [[11.033, 2.538, 5.559], [1.666, 10.679, 5.637], [5.06, 11.256, 9.048], [10.65, 7.283, 5.479], [5.764, 4.305, 1.618], [3.749, 0.834, 2.745], [4.211, 2.694, 6.018], [10.883, 0.899, 2.045], [10.708, 4.682, 2.247], [11.051, 7.656, 10.871], [6.897, 5.146, 6.037], [7.606, 1.904, 7.505], [10.01, 2.286, 10.249], [1.905, 4.894, 8.149], [7.614, 8.274, 7.807], [6.929, 1.323, 0.449], [2.06, 2.989, 0.102], [4.853, 9.25, 0.228]], "O": [[6.312, 10.043, 7.271], [8.892, 0.842, 5.623], [5.902, 3.71, 7.709], [7.117, 6.988, 9.773], [9.231, 6.174, 0.782], [3.204, 2.513, 9.091], [5.314, 6.449, 4.802], [6.83, 6.191, 2.579], [0.908, 1.215, 10.236], [2.643, 11.116, 8.254], [5.449, 9.184, 4.235], [5.652, 11.138, 1.748], [4.319, 6.916, 11.306], [8.772, 6.392, 6.804], [11.391, 3.335, 8.5], [3.565, 9.224, 6.401], [9.207, 8.867, 0.764], [0.068, 5.757, 6.963], [6.5, 8.531, 1.891], [0.828, 7.278, 1.537], [9.647, 2.726, 3.449], [3.414, 8.265, 1.928], [3.59, 3.184, 3.723], [5.562, 6.812, 7.361], [11.124, 10.267, 10.213], [5.368, 0.949, 7.08], [9.303, 8.931, 9.214], [3.631, 0.517, 5.157], [4.518, 2.836, 0.237], [8.533, 3.83, 9.09], [0.081, 0.482, 7.235], [0.642, 10.075, 1.406], [0.627, 4.41, 4.232], [1.796, 4.693, 1.811], [9.22, 0.571, 0.317], [1.548, 5.737, 10.667], [2.552, 7.167, 4.33], [6.322, 1.73, 9.657], [8.182, 3.567, 0.329], [9.917, 5.972, 9.626], [6.095, 4.859, 10.621], [11.273, 0.403, 4.347], [9.143, 3.621, 6.46], [0.729, 9.172, 7.561], [6.561, 2.32, 2.515], [8.522, 9.027, 3.776], [9.141, 0.311, 8.934], [6.705, 2.954, 5.265], [3.187, 5.067, 5.943], [6.386, 0.192, 4.475], [11.167, 2.89, 0.775], [1.835, 1.066, 1.371], [9.678, 6.486, 3.506], [9.58, 9.524, 6.47], [4.013, 5.731, 2.392], [1.858, 2.505, 6.605], [0.097, 9.163, 4.323], [2.52, 10.405, 3.445], [4.573, 8.772, 9.279], [3.531, 11.074, 11.077], [6.897, 10.497, 10.668], [3.956, 5.036, 9.174], [1.901, 8.879, 10.43], [8.611, 0.068, 3.043], [2.769, 7.08, 7.861]], "Zr": [[6.874, 10.21, 3.089], [2.559, 8.957, 8.525], [8.456, 7.45, 2.214], [7.838, 1.869, 4.017], [1.604, 1.455, 8.311], [10.546, 10.36, 8.179], [5.124, 6.634, 9.452], [5.138, 10.644, 5.778], [8.173, 5.252, 10.604], [5.097, 7.388, 3.054], [5.069, 3.387, 9.601], [2.552, 6.404, 0.828], [9.672, 10.588, 4.716], [3.809, 7.094, 6.069], [1.53, 8.838, 2.795], [8.887, 10.243, 10.765], [9.928, 4.886, 7.884], [2.539, 4.915, 3.861], [1.523, 10.861, 11.206]]}}, "structure_relaxed_by_dft": {"cubic_cell_side_angstrom": 11.408, "positions_angstrom": {"La": [[11.005, 2.551, 5.541], [1.673, 10.687, 5.61], [5.037, 11.22, 9.025], [10.638, 7.275, 5.475], [5.739, 4.298, 1.623], [3.763, 0.869, 2.714], [4.203, 2.693, 5.992], [10.872, 0.913, 2.037], [10.664, 4.673, 2.238], [11.003, 7.645, 10.848], [6.887, 5.133, 6.009], [7.579, 1.877, 7.474], [9.979, 2.273, 10.217], [1.911, 4.875, 8.125], [7.591, 8.253, 7.779], [6.908, 1.321, 0.444], [2.039, 3.007, 0.095], [4.842, 9.223, 0.239]], "O": [[6.311, 10.038, 7.262], [8.863, 0.841, 5.602], [5.89, 3.702, 7.683], [7.112, 6.959, 9.742], [9.207, 6.155, 0.784], [3.175, 2.531, 9.047], [5.286, 6.4, 4.777], [6.818, 6.16, 2.597], [0.879, 1.218, 10.214], [2.603, 11.087, 8.285], [5.441, 9.139, 4.239], [5.643, 11.101, 1.746], [4.327, 6.886, 11.293], [8.762, 6.37, 6.794], [11.376, 3.295, 8.446], [3.558, 9.212, 6.407], [9.174, 8.849, 0.779], [0.076, 5.728, 6.944], [6.487, 8.497, 1.891], [0.807, 7.265, 1.515], [9.609, 2.734, 3.424], [3.389, 8.245, 1.922], [3.608, 3.186, 3.69], [5.556, 6.813, 7.333], [11.102, 10.221, 10.176], [5.34, 0.945, 7.058], [9.276, 8.895, 9.2], [3.632, 0.517, 5.131], [4.497, 2.828, 0.232], [8.516, 3.811, 9.07], [0.071, 0.466, 7.209], [0.625, 10.061, 1.397], [0.625, 4.38, 4.224], [1.779, 4.688, 1.806], [9.199, 0.565, 0.322], [1.568, 5.667, 10.625], [2.546, 7.143, 4.321], [6.305, 1.721, 9.626], [8.157, 3.541, 0.34], [9.909, 5.946, 9.609], [6.082, 4.84, 10.607], [11.254, 0.428, 4.331], [9.102, 3.611, 6.448], [0.72, 9.131, 7.535], [6.512, 2.3, 2.511], [8.51, 8.992, 3.779], [9.114, 0.313, 8.918], [6.673, 2.96, 5.226], [3.184, 5.048, 5.936], [6.38, 0.187, 4.465], [11.131, 2.9, 0.76], [1.827, 1.082, 1.372], [9.671, 6.473, 3.514], [9.541, 9.484, 6.45], [3.989, 5.713, 2.375], [1.856, 2.453, 6.544], [0.105, 9.164, 4.324], [2.519, 10.394, 3.405], [4.568, 8.749, 9.264], [3.522, 11.047, 11.067], [6.865, 10.458, 10.645], [3.96, 5.033, 9.14], [1.909, 8.824, 10.427], [8.595, 0.059, 3.031], [2.766, 7.063, 7.846]], "Zr": [[6.864, 10.174, 3.081], [2.538, 8.934, 8.507], [8.438, 7.432, 2.222], [7.819, 1.87, 3.996], [1.565, 1.466, 8.284], [10.509, 10.312, 8.152], [5.117, 6.628, 9.437], [5.129, 10.615, 5.759], [8.16, 5.229, 10.584], [5.078, 7.366, 3.047], [5.05, 3.381, 9.575], [2.537, 6.399, 0.816], [9.655, 10.562, 4.699], [3.803, 7.079, 6.06], [1.515, 8.829, 2.783], [8.849, 10.215, 10.739], [9.9, 4.878, 7.859], [2.533, 4.899, 3.851], [1.517, 10.835, 11.17]]}}, "run_times": ["melt and quench on the learned potential PET-MAD-S 1.6 (with VASP's single points, to correct its pressure), 6 runs (97 to 102 atoms): 7,126 to 13,156 s each on 4 vCPUs (AMD EPYC).", "r²SCAN+rVV10 relaxation in VASP, 6 runs (97 to 102 atoms): 467 to 2,736 s each on 16 vCPUs (AMD EPYC, Intel Xeon).", "r²SCAN response to a field in VASP, 4 runs (97 to 102 atoms): 2,170 to 4,504 s each on 16 vCPUs (AMD EPYC, Intel Xeon).", "r²SCAN+rVV10 force constants in VASP, 4 runs (97 to 102 atoms): 768 to 1,934 s each on 16 vCPUs (AMD EPYC, Intel Xeon).", "r²SCAN+rVV10 elastic constants in VASP, 6 runs (97 to 102 atoms): 959 to 1,894 s each on 16 vCPUs (AMD EPYC, Intel Xeon).", "HSE06 levels in VASP, 4 runs (97 to 102 atoms): 360 to 800 s each on 16 vCPUs (AMD EPYC, Intel Xeon).", "r²SCAN optical spectrum in VASP, 4 runs (97 to 102 atoms): 772 to 1,690 s each on 16 vCPUs (AMD EPYC, Intel Xeon)."]}